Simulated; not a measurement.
{"formula": "Cu2SnCl6", "space_group": "R-3", "property": "spin–orbit splittings at the band edges", "method": {"name": "r²SCAN with spin–orbit coupling", "program": "dft", "known_error": "In our tests on 11 semiconductors with no atom heavier than tellurium, r²SCAN's split-off energies were typically 5% under the measured ones (in Carrier and Wei, arXiv:cond-mat/0403409), while its gaps are usually too narrow, and its spin splittings have had only one test against measurement (Sakano et al., arXiv:1205.3005)."}, "notes": ["The bands, and so the gap, were made self-consistent with spin–orbit coupling, with no atom moved.", "The crystal has an inversion, which with time reversal keeps every level twofold, so no band's spins are split.", "The remaining notes are on the crystal's structure and ground state.", "r²SCAN+rVV10 puts Cu's and Ag's filled d levels too high, so such a compound's gap is typically 1 to 2 eV too narrow, and can close."], "values": {"r²SCAN_gap_without_the_coupling_eV": 0.91, "r²SCAN_gap_with_the_coupling_eV": 0.84, "valence_top_at": "Γ", "conduction_bottom_at": "Γ", "valence_spin_splitting_meV": 0, "valence_spin_splitting_coefficient_α_eV_Å": 0, "conduction_spin_splitting_meV": 0, "conduction_spin_splitting_coefficient_α_eV_Å": 0}, "structure": {"cell": {"a": 6.309, "c": 17.555}, "sites": [["Cu", "6c", 0, 0, 0.2583], ["Sn", "3a", 0, 0, 0], ["Cl", "18f", -0.0159, 0.3127, 0.9182]], "relaxed_in": "r²SCAN+rVV10", "starting_structure": "a calculated one, made by putting other elements into a structure from the Materials Project or the Crystallography Open Database and relaxing it with the learned potential PET-OMat"}, "ground_state": {"method": "r²SCAN+rVV10", "program": "dft", "energy_above_hull_meV_per_atom": 0, "magnetic_order": "none"}, "notes_on_the_results": {"notes": ["Without the coupling, neither edge is a threefold level that lies clear of the other bands, so no split-off energy is given."]}, "run_times": {"this_property": ["r²SCAN single point, 2 runs (9 atoms): 11 s (4×4×4 k-mesh) and 13 s (6×6×6 k-mesh) on 4 vCPUs.", "r²SCAN single point with band energies (9 atoms, 5×5×5 k-mesh, bands at 138 k-points): 9 s on 16 vCPUs (AMD EPYC).", "r²SCAN single point with band energies (9 atoms, 5×5×5 k-mesh, bands at 8 k-points): 16 s on 4 vCPUs (Intel Xeon).", "r²SCAN+SOC single point with band energies (9 atoms, 98 k-points, with a search for the band edges over many further k-points): 10 s on 16 vCPUs (AMD EPYC).", "Together these used 7.7 vCPU-minutes."]}}